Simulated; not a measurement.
{"formula": "ZnCr2O4", "space_group": "Fd-3m", "property": "relaxed structure and ground state", "method": {"name": "r²SCAN", "program": "VASP 6.6.1", "in_general": "The crystal is relaxed with density functional theory in VASP, a plane-wave PAW code, using r²SCAN, a meta-GGA functional, with spin. DFT starts from a learned potential's guess (PET-MAD or PET-OMat) where that lies near the starting structure, and from the starting structure too where the guess goes far. A few collinear magnetic orders are tried wherever a moment survives, and the relaxation keeps the starting symmetry unless such an order lowers it. All this is at 0 K, for perfectly ordered crystals, without zero-point energy, spin–orbit coupling, a Hubbard U or long-range dispersion forces. VASP gives the energies, forces and stresses, and our own optimiser moves the atoms and the cell, with the stress corrected for the finite cutoff."}, "structure": {"origin_choice": 2, "cell": {"a": 8.323}, "sites": [["Zn", "8a", 0.125, 0.125, 0.125], ["Cr", "16d", 0.5, 0.5, 0.5], ["O", "32e", 0.2613, 0.2613, 0.2613]], "relaxed_in": "r²SCAN", "starting_structure": "a measured one from the Crystallography Open Database", "before_relaxation": {"space_group": "Fd-3m", "origin_choice": 2, "cell": {"a": 8.329}, "sites": [["Zn", "8a", 0.125, 0.125, 0.125], ["Cr", "16d", 0.5, 0.5, 0.5], ["O", "32e", 0.2666, 0.2666, 0.2666]]}}, "values": {"volume_Å3_per_atom": 10.3, "density_g_per_cm3": 5.38, "formation_energy_eV_per_atom": -2.29, "cohesive_energy_eV_per_atom": 5.09, "band_gap_eV": 2.66, "least_direct_gap_eV": 2.66, "magnetic_order": "antiferromagnetic", "net_spin_moment_μB_per_formula_unit": 0.0, "largest_atomic_spin_moment_μB": 2.4}, "measured": ["Measured at 298 K: a = 8.329 Å (Levy, American Mineralogist, 2005; COD 9003703). The relaxed volume is 0.2% smaller. In the measured cell, the relaxed fractional coordinates put every atom within 0.08 Å of its measured place."], "notes_on_the_results": {"notes": ["Relaxed ZnCr₂O₄: space group Fd-3m, 14 atoms in the primitive cell, 10.30 Å³ per atom, 5.38 g/cm³", "Neighbours: Zn has 4 O at 1.96 Å [ZnO₄ tetrahedron]. Cr has 6 O at 1.99 Å [CrO₆ octahedron, angles 84 to 96°]. O has 1 Zn at 1.96 Å and 3 Cr at 1.99 Å. The shortest Cr–Cr distance is 2.94 Å, Zn–Cr 3.45 Å and Zn–Zn 3.60 Å.", "Formation energy: −2.290 eV per atom, from hcp Zn (space group P6_3/mmc), antiferromagnetic bcc Cr (space group Im-3m) and O₂ molecules.", "Cohesive energy: 5.09 eV per atom, from free atoms. The elements' own are Zn 1.46, Cr 3.47, O 2.81.", "Magnetism: antiferromagnetic, with no net moment. Spins are opposed in 2/3 of the Cr–Cr pairs at 2.94 Å. The spins form (210) layers 0.9 Å apart, two up and two down. The moments within atomic spheres, whose radii are about 0.4 of each atom's shortest bond and so grow with it, are Cr ±2.40 μB.", "This is the lowest state found from six collinear starts. On the structure relaxed from parallel spins, rougher runs with fewer k-points give the states these energies in meV per Cr, by the share of Cr–Cr pairs that are opposed: this order (2/3 at 2.95 Å and 1/3 at 5.11 Å), −34; 2/3 at 2.95 Å and 2/3 at 5.11 Å, −32; half at 2.95 Å and half at 5.11 Å, −24; 1/3 at 2.95 Å and 2/3 at 5.11 Å, −17.9; parallel, 0. With each relaxed and with the full k-points, this state lies 39 meV per Cr below parallel spins. The list leaves out the state without moments, which lies at +2242.", "This order strains the crystal by up to 0.3% and shifts atoms by up to 0.01 Å, which is averaged out in the structure above.", "Band gap (r²SCAN): 2.66 eV, direct. That is in the zone of the magnetic cell, which is twice as large as the crystal's primitive cell and folds its bands."]}, "run_times": {"this_calculation": ["VASP, r²SCAN single point, 9 runs: from 43 s (14 atoms, 3×3×3 k-mesh, light settings) to 14 min (28 atoms, 32 k-points, spin-polarised, light settings) on 4 vCPUs, summing to 46 min.", "VASP, r²SCAN single point (28 atoms, 64 k-points, spin-polarised): 8.8 min on 16 vCPUs (AMD EPYC).", "The learned potential PET-OMat, finite-difference Hessian to precondition DFT's relaxation, 3 runs: from 10 s (14 atoms) to 13 s (28 atoms) on 4 vCPUs (AMD EPYC), summing to 36 s.", "VASP, r²SCAN relaxation (14 atoms, 3×3×3 k-mesh, spin-polarised, 3 steps): 8.2 min on 4 vCPUs (AMD EPYC).", "VASP, r²SCAN relaxation, 2 runs (28 atoms, 3×3×3 k-mesh, spin-polarised): 6.1 min (2 steps) and 14 min (3 steps) on 16 vCPUs (AMD EPYC).", "VASP, r²SCAN single point with band energies (28 atoms, 64 k-points, bands at 106 k-points, spin-polarised): 83 min on 16 vCPUs (AMD EPYC).", "Together these used 33 vCPU-hours."]}}